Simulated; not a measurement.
{"formula": "BaMg6Si2", "space_group": "P4/mmm", "property": "plasma frequency and Fermi velocity", "method": {"name": "r²SCAN", "program": "The DFT code and BoltzTraP2 26.3.1", "known_error": "In our tests on 28 metals, its plasma frequencies missed the measured ones by 13% in the median and were mostly too high, most of all in the magnets Fe and FeSn, at 1.7 and 2.6 times the measured."}, "notes": ["BoltzTraP2 interpolated the bands from 252 irreducible k-points. The sums over the Fermi surface are at 300 K, without spin–orbit coupling. The plasma frequency is Drude's, unscreened. All electrons are taken to have one mean free path λ, which isn't calculated. Correlations that make electrons heavier are left out."], "values": {"plasma_frequency_eV": 4.48, "rms_fermi_velocity_1e5_m_per_s": 7.98, "resistivity_times_mean_free_path_1e-16_ohm_m2": 20.5, "lowest_plasma_frequency_eV": 4.14, "highest_plasma_frequency_eV": 5.09, "resistivity_times_mean_free_path_along_best_axis_1e-16_ohm_m2": 17.0, "resistivity_times_mean_free_path_along_worst_axis_1e-16_ohm_m2": 22.9}, "structure": {"cell": {"a": 4.565, "c": 10.118}, "sites": [["Ba", "1a", 0, 0, 0], ["Mg", "1b", 0, 0, 0.5], ["Mg", "1d", 0.5, 0.5, 0.5], ["Mg", "4i", 0, 0.5, 0.2802], ["Si", "2h", 0.5, 0.5, 0.1253]], "relaxed_in": "r²SCAN", "starting_structure": "a calculated one from the Alexandria database"}, "ground_state": {"method": "r²SCAN", "program": "dft", "energy_above_hull_meV_per_atom": 34, "magnetic_order": "none"}, "notes_on_the_results": {"notes": ["The plasma frequency is 4.14 eV in the ab plane and 5.09 along c, with a root mean square of 4.48. On their own k-mesh, these sums have 0.28 states per eV and atom at the Fermi level.", "The resistivity times λ is 22.9 × 10⁻¹⁶ Ω m² in the ab plane and 17.0 along c, with a harmonic mean of 20.5."]}, "run_times": {"this_property": ["r²SCAN single point with band energies (9 atoms, 216 k-points, bands at 50 k-points): 13 s on 4 vCPUs (AMD EPYC).", "r²SCAN single point with band energies, 4 runs (9 atoms, 216 k-points): from 7 s (bands at 105 k-points) to 11 s (bands at 320 k-points) on 16 vCPUs (AMD EPYC), summing to 36 s.", "BoltzTraP2, band interpolation and Boltzmann transport, 3 runs (9 atoms, 4 bands): from 7 s (50 irreducible k-points) to 9 s (252 irreducible k-points) on 4 vCPUs (AMD EPYC), summing to 25 s.", "Together these used 12 vCPU-minutes."]}}